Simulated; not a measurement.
{"formula": "Zr2WO4(PO4)2", "space_group": "Pbcn", "property": "point defect", "of": {"defect": "interstitial Zr"}, "method": {"name": "HSE06 supercell at one k-point, with the atoms held where r²SCAN left them after a search in PBEsol, and corrected for its size", "program": "VASP 6.6.1, with our DFT code for the band gap and the permittivities, and pydefect 0.10.1 for the correction"}, "notes": ["Charges from +4 to +2 were calculated, in a supercell of 68 atoms whose images lie 9.2 Å apart. There, at one mean-value k-point, away from Γ, VASP relaxed eleven defect structures with PBEsol, and then, with r²SCAN, the best at each charge that the defect held. A relaxation stops, often at its first step in the second functional, once it is predicted to gain under 4 meV more in the first or 8 meV in the second, and that gain is counted. One that runs out of steps may have up to 50 meV left. The size correction (after Kumagai and Oba) uses a static permittivity of 8.0 to 9.4 by axis.", "Where Zr has a partly filled d or f shell, its levels are less sure, since its structures and spins come from semilocal functionals, and a hybrid too can misplace such a shell.", "Each charge's spin was chosen at a k-point that splits degenerate levels, and in PBEsol unless another came close there, so a higher one may be the true one. Only its likeliest places were calculated, so a lower one may have been missed. Only the nearest neighbours are listed, so longer bonds may be left out.", "In such a compound of W, HSE06's gap may be too wide as well as too narrow, and the levels' depths err with it.", "The remaining notes are on the crystal's structure and ground state.", "In a wide-gap oxide of Ti, V, Nb, Ta, Mo or W, the gap in r²SCAN is typically 0 to 15% below the measured edge of absorption, by our tests."], "values": {"host_band_gap_eV": 5.28, "stable_charges": null, "transition_levels": [{"charges": "+4/+3", "above_valence_band_eV": 3.19, "below_conduction_band_eV": 2.08}, {"charges": "+3/+2", "above_valence_band_eV": 3.93, "below_conduction_band_eV": 1.35}, {"charges": "+2/+1", "above_valence_band_eV": null, "below_conduction_band_eV": null}, {"charges": "+1/0", "above_valence_band_eV": null, "below_conduction_band_eV": null}]}, "structure": {"cell": {"a": 12.385, "b": 9.23, "c": 9.407}, "sites": [["Zr", "8d", 0.1307, 0.226, 0.0479], ["W", "4c", 0, 0.5384, 0.25], ["P", "8d", 0.1433, 0.1169, 0.3947], ["O", "8d", 0.0279, 0.1698, 0.4168], ["O", "8d", 0.0701, 0.3503, 0.8727], ["O", "8d", 0.0939, 0.4263, 0.1602], ["O", "8d", 0.1517, 0.0449, 0.9289], ["O", "8d", 0.1764, 0.1412, 0.239], ["O", "8d", 0.2192, 0.2008, 0.4935]], "relaxed_in": "r²SCAN", "starting_structure": "a calculated one from the Materials Project"}, "ground_state": {"method": "r²SCAN", "program": "our DFT code", "energy_above_hull_meV_per_atom": 5, "magnetic_order": "none"}, "notes_on_the_results": {"notes": ["VASP then ran HSE06 on three of the defect's structures and on the perfect cell, with the atoms held. Those are the states that were stable in r²SCAN or might become so, with any other spin that lay lowest in PBEsol but that neither of the two could hold, and the hybrid hasn't tested any other charge. The valence-band top is the perfect cell's highest level, moved by r²SCAN's step from its k-point to the true top, and the gap of 5.3 eV is HSE06's by our DFT code. These values leave out spin–orbit coupling, which narrows the ground state's gap by 0.02 eV.", "As the Fermi level rises through the gap, the defect's charge seems to go from +4 to +3, then +2, then +1, then 0. (+4/+3) lies 3.19 eV above the valence-band top and 2.08 eV below the conduction-band bottom. (+3/+2) lies 3.93 eV above the valence-band top and 1.35 eV below the conduction-band bottom. (+2/+1) isn't settled: at a charge of +1, a further electron may well be held like the one before it, but this method can't show by how much. (+1/0) isn't settled: at a charge of +1, a further electron may well be held like the one before it, but this method can't show by how much. It isn't known whether the defect can turn negative.", "Counting from the valence-band top, the study from r²SCAN's energies, in the same gap, has (+4/+3) at 3.23 eV; (+3/+2) at 3.96 eV; (+2/+1) not settled; (+1/0) not settled. Not all of that study's levels are settled.", "At a charge of +4, it has 7 O at 2.15 to 2.25 Å. At a charge of +3, with one unpaired electron and 86% of the atoms' spin on one Zr, it has 7 O at 2.19 to 2.34 Å. At a charge of +2, with two unpaired electrons and 85% of the atoms' spin on one W and one Zr, it has 7 O at 2.21 to 2.37 Å."], "on_the_method": {"known_error": "This sort of defect wasn't checked systematically, but donors' levels deeper than 0.1 eV were 0.3 eV from measured ones on average, and anion vacancies' 0.5 eV."}}, "run_times": {"this_property": ["Our DFT code, HSE06 single point with band energies (68 atoms, 4 k-points, bands at 3 k-points): 6.5 min on 32 vCPUs (AMD EPYC).", "Our DFT code, r²SCAN single point with band energies (68 atoms, 24 k-points, bands at 4 k-points): 24 s on 16 vCPUs (AMD EPYC).", "Our DFT code, r²SCAN DFPT Γ-point phonons, permittivity and Born charges with their ground state (68 atoms, 8 k-points, further k-points of its own for the field's response): 4.9 min on 16 vCPUs (AMD EPYC).", "pydefect, finite-size charge corrections, 18 runs: 2 to 5 s each on 4 vCPUs, summing to 48 s.", "Its runs, timed or not, include those on the perfect crystal, and the semilocal search for the defect's structures."]}}